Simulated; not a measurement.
{"formula": "Sr2ScUO6", "space_group": "P2_1/c", "property": "magnetic ordering temperature, exchange couplings and magnons", "method": {"name": "r²SCAN+U (U = 1 eV on uranium) fit to collinear orders' energies, with a classical Monte Carlo", "program": "The DFT code and UppASD 6.0.2", "known_error": "Our tests had too few crystals with such spins to give its error."}, "notes": ["These values belong to the calculated collinear order, which may well not be the real one, and another order would have others.", "The couplings are from the energies of collinear orders, with the relaxed crystal held. 17 runs were made, in cells of up to 40 atoms. The k-meshes have 16 to 36 points.", "The Curie–Weiss temperature is much rougher than an ordering temperature, and can have the wrong sign where couplings compete.", "With the same couplings, quantum spins S would have mean-field and Curie–Weiss temperatures (S + 1)/S times as large as these classical ones.", "With a U the couplings and magnons may still be too strong. Classical spins order too low, which can hide that in the temperature.", "The remaining notes are on the crystal's structure and ground state.", "The ground state's moments on uranium are the spins alone, without the orbital moments that spin–orbit coupling brings. The real moments on uranium, and their order, may be quite different, or they may vanish.", "In our tests on UO₂, CeO₂ and CeF₃, the gap in r²SCAN+U was about 1 to 3 eV too narrow (against the measured gaps in Chen and Kaltsoyannis, J. Phys. Chem. C 126, 11426, 2022; Lukens et al., Chemical Science, 2023; and Itoh et al., Journal of Luminescence, 2009).", "With spin–orbit coupling a gap in r²SCAN+U is usually too narrow, so it needn't be nearer the real one than the gap without.", "r²SCAN+U can choose the wrong magnetic order, or give one to a crystal that really has none."], "caution": "Some of these results are doubtful; see the notes after them.", "structure": {"cell": {"a": 5.85, "b": 5.916, "c": 10.137, "beta": 125.09}, "sites": [["Sr", "4e", 0.2406, 0.0366, 0.7493], ["Sc", "2a", 0, 0, 0], ["U", "2d", 0.5, 0, 0.5], ["O", "4e", 0.165, 0.2122, 0.4567], ["O", "4e", 0.2423, 0.7094, 0.4552], ["O", "4e", 0.331, 0.0242, 0.2479]], "relaxed_in": "r²SCAN+U (U = 1 eV on uranium)", "starting_structure": "a calculated one from the Alexandria database"}, "values": {"curie_temperature_K": null}, "ground_state": {"method": "r²SCAN+U", "program": "dft", "energy_above_hull_meV_per_atom": 0, "magnetic_order": "ferromagnetic", "kind_of_order_is_decided_in_this_method": false}, "notes_on_the_results": {"notes": ["Because of the f moments of U, none of the figures below is given as a value.", "They are fitted to E = −Σ J e·e over pairs of unit vectors, so a positive J favours parallel spins. There are 6 couplings, out to 8.3 Å, which take in those of longer bonds. Of the couplings, 1 is too small to tell from none, and taken as none. The fit has no separate term for one bond within that reach, at 8.32 Å, so its coupling is either missing or taken in by others. The fit misses the energies by 0.00 meV per spin, where those energies span 0.33 meV per spin. The spins are U 1.0 μB, by the orders' net moments. Spin–orbit coupling is left out, and the functional describes the f moments of U badly, so what follows may be far from the truth. One of the orders lies 0.25 meV per spin below the calculated order.", "The chief couplings in meV, each with the first atom's number of such neighbours: U–U +0.01 (2 at 5.85 Å), +0.01 (4 at 5.87 Å), 0.00 (4 at 5.87 Å), −0.05 (2 at 8.29 Å), −0.10 (2 at 8.32 Å).", "All of one atom's couplings add up to: U −0.20 meV.", "Cooled in UppASD, the model ends in another collinear order, 0.26 meV per spin below this order. In that state the U–U pairs at 8.29 Å that are parallel in this order have a mean cosine of −1.00, and the U–U pairs at 8.32 Å that are parallel in this order have a mean cosine of −1.00.", "In a classical Monte Carlo (UppASD) the cooled state orders at 0.77 K, against 1.2 K in mean field. That state isn't the collinear order that was calculated. The order's stiffness depends on distant couplings, which stand in for all longer ones, so the Monte Carlo's figure is rough. The Curie–Weiss temperature is −0.77 K for these classical spins.", "The remaining notes are on the crystal's structure and ground state.", "The magnetic order is undecided, since the lowest states are too close to rank with confidence.", "The gap depends on the order: in r²SCAN+U and on the same k-points, another state, with opposed spins and no net moment, has a gap that is 0.12 eV wider."]}, "run_times": {"this_property": ["r²SCAN+U single point, 16 runs (spin-polarised): from 15 s (20 atoms, 36 k-points) to 75 s (40 atoms, 16 k-points) on 16 vCPUs, summing to 14 min.", "r²SCAN+U single point (20 atoms, 36 k-points, spin-polarised): 60 s on 4 vCPUs (Intel Xeon).", "UppASD, classical Heisenberg Monte Carlo temperature scan with the model's ground state (2 spins and 14 couplings per cell, supercells of some thousands of spins): 21 s on 16 vCPUs (AMD EPYC).", "Together these used 3.9 vCPU-hours."]}}